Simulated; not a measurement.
{"material": "amorphous SiO₂/largely crystalline HfO₂ with an oxide layer of 50% In and 50% Sn", "family": "dipole layers between amorphous silica and largely crystalline hafnia", "design": {"dopant": "Sn", "codopant": "In", "share": 50}, "added_cations_1e14_per_cm2": {"In": 3.63, "Sn": 3.63}, "method": "Learned potentials made this structure. NEP89 quenched the two films, and PET-MAD relaxed them, and then, with every mass set to 25 u, melted the middle of the stack at 5000 K, held it at 3200 K for 4.5 ps, cooled it to 1400 K in 9 ps and then to 100 K, and relaxed it. r²SCAN at 500 eV (PAW, Γ point, dipole correction) then relaxed it for up to 12 steps, towards 0.12 eV/Å. Atoms tagged 0 stayed where the potentials put them, and those tagged 2 moved as one body. The undoped stacks' and crystalline oxides' values were calculated beforehand in the DFT code, with the same PAW files. A threshold shift is the vacuum step of a blank, which is the same stack with a layer of HfO₂, less this stack's.", "check_against_measurements": "This method missed its check: for six elements, differences between mean shifts were 0.32 V off, where 0.25 was allowed and predicting no change gives 0.44. That supports a large change's direction, and not its size. The other quantities are unchecked. No measured shift was compared for In. No measured shift was compared for Sn.", "limits": "There is no silicon channel, gate metal or fixed charge, and the layer was put at the interface by hand. The potentials have no explicit long-range electrostatics. PET-MAD's energies favour large dipoles more than r²SCAN's do, so it probably exaggerates differences between layers. The slab's free faces can set its gap. The melt's height is fixed by an assumed volume for each oxide, which the added thickness mostly repeats.", "note": "This is one small glass. Its step scatters from glass to glass by 0.6 to 1.2 V, depending on the layer, so only the mean of many is a prediction. A state's shares are as the DFT code divides it among the atoms, and another division would give other shares.", "zero_of_the_shifts": "The blank only adds HfO₂ to HfO₂, which should shift nothing, yet its vacuum step lies 0.26 ± 0.05 V from that of the stack with no layer, for an unknown cause. So the zero of these shifts is unsure by about that much, and those from the blank were mostly more negative than the measured ones. This layer's mean shift is negative from the blank and positive from the stack with no layer, so the calculation doesn't show which way it moves a threshold.", "threshold_shift_of_all_cells_V": {"mean": -0.106, "standard_error": 0.069, "cells": 125, "mean_from_the_stack_with_no_layer": 0.149}, "r2SCAN": {"vacuum_step_hafnia_less_silica_eV": -1.257, "slab_gap_eV": 2.737, "highest_filled_state_shares": {"O": 0.95, "Si": 0.0, "Hf": 0.05, "Sn": 0.0, "In": 0.0}, "lowest_empty_state_shares": {"O": 0.57, "Si": 0.02, "Hf": 0.03, "Sn": 0.14, "In": 0.23}, "threshold_shift_V": -0.033, "largest_force_left_eV_per_angstrom": 0.074, "dopants": {"In": {"effective_coordination_number": 4.61, "oxygen_bond_angstrom": 2.13, "share_of_its_oxygens_on_Si": 0.38, "share_of_its_oxygens_on_Hf": 0.31}, "Sn": {"effective_coordination_number": 4.98, "oxygen_bond_angstrom": 2.033, "share_of_its_oxygens_on_Si": 0.11, "share_of_its_oxygens_on_Hf": 0.67}}, "Si_O_Si_bridges": 44, "oxygens_on_one_Si": 8, "O_O_bonds": 0}, "structure_from_the_learned_potentials": {"cell_angstrom": [10.5, 10.5, 29.0], "elements": "O Si O Si O O O Si Si Si Si O O O O O O O Si O O O O O O O O Si Si O O O Si Si Si Si O O O O O Si O Si Si O O Si O O O Si Si Si O O Si O O O O O O O O O O Si Si O O Si O O O Hf Hf O O O O Hf Hf O O Hf O O O Hf Hf O Hf O O O O O O Hf Hf Hf O Hf Hf O O O O O O O O O Hf Hf Hf O O O O Hf Hf O O O Hf O O Hf O Hf Hf O Hf O O O O Hf O O O O Sn O O O In O In O Sn O In O O O O Sn O O In O Sn O", "tags": "0001110010001000011100110010001011000011000011100001111111001111101111101221112211222212211111211122221112111111111222212222221111212121221222221111111111111111111111", "positions_angstrom": [[5.39, 8.342, 5.759], [2.246, 3.444, 5.843], [2.34, 6.485, 7.827], [0.556, 9.095, 10.987], [8.956, 5.298, 10.533], [7.215, 8.127, 12.081], [1.194, 2.421, 5.125], [0.856, 8.887, 6.341], [7.65, 4.506, 10.032], [4.861, 2.137, 6.458], [2.404, 6.354, 6.198], [0.125, 1.775, 7.45], [10.137, 9.354, 9.701], [1.341, 10.381, 5.904], [5.27, 7.155, 8.075], [6.27, 3.005, 6.469], [5.158, 4.375, 8.318], [4.253, 3.181, 10.308], [4.555, 0.676, 11.809], [5.889, 9.36, 18.088], [3.773, 2.955, 5.55], [7.704, 4.504, 8.353], [8.199, 9.854, 13.659], [2.778, 3.897, 13.39], [3.962, 6.274, 5.829], [1.108, 8.76, 7.939], [1.817, 8.234, 10.339], [6.443, 4.4, 7.322], [5.823, 9.786, 6.373], [7.312, 9.922, 5.784], [8.12, 10.188, 10.857], [1.628, 7.661, 5.603], [4.775, 4.683, 9.872], [6.773, 2.86, 12.376], [0.986, 2.712, 8.43], [5.941, 8.342, 8.93], [6.418, 5.698, 6.33], [5.719, 9.681, 8.001], [1.13, 10.435, 11.706], [3.23, 1.303, 12.518], [4.353, 1.982, 8.009], [0.433, 1.247, 5.947], [5.031, 0.62, 5.899], [8.786, 10.09, 6.337], [1.622, 1.097, 12.697], [5.218, 8.277, 10.352], [0.655, 5.039, 14.075], [1.553, 7.498, 8.841], [9.752, 8.802, 6.074], [9.444, 0.815, 5.485], [1.853, 4.984, 5.508], [1.225, 4.088, 12.85], [0.011, 5.144, 10.129], [5.616, 8.342, 11.915], [7.705, 2.376, 13.646], [5.814, 1.601, 12.07], [8.408, 9.225, 12.196], [7.594, 3.154, 10.974], [0.121, 3.906, 9.078], [8.699, 10.322, 7.952], [7.572, 8.3, 9.122], [6.242, 5.214, 10.423], [8.489, 5.948, 18.068], [0.372, 6.488, 9.338], [2.006, 1.94, 9.466], [2.088, 3.343, 7.442], [0.914, 4.868, 11.459], [8.584, 9.572, 9.387], [3.664, 1.927, 9.452], [0.598, 2.295, 18.299], [4.964, 9.738, 12.426], [5.295, 6.881, 6.473], [6.814, 3.848, 16.446], [7.765, 0.568, 23.87], [7.437, 9.318, 22.057], [4.613, 5.81, 19.704], [7.304, 0.534, 18.488], [0.794, 7.598, 20.156], [10.206, 0.573, 23.82], [4.908, 9.324, 21.861], [4.035, 9.18, 15.41], [2.023, 4.081, 18.588], [1.074, 4.068, 22.346], [2.514, 4.067, 23.872], [4.955, 7.573, 23.819], [8.911, 5.818, 23.446], [8.741, 7.656, 19.857], [7.765, 4.068, 23.875], [2.188, 2.318, 22.058], [9.752, 2.375, 19.76], [7.263, 7.587, 18.372], [8.137, 2.361, 18.344], [7.321, 4.3, 18.326], [6.084, 0.546, 20.216], [2.515, 0.567, 23.872], [10.218, 9.19, 15.524], [8.768, 4.191, 19.89], [0.748, 0.554, 20.259], [7.437, 2.32, 22.059], [3.659, 5.818, 23.447], [3.66, 9.317, 23.446], [6.324, 4.07, 22.347], [3.5, 0.511, 20.04], [9.879, 5.885, 19.703], [9.924, 9.33, 19.701], [2.187, 9.318, 22.058], [0.743, 5.826, 18.24], [6.082, 7.656, 20.138], [3.912, 5.882, 14.798], [0.766, 4.089, 20.218], [9.922, 8.547, 12.061], [6.029, 3.95, 19.947], [5.462, 1.472, 17.958], [8.778, 0.505, 19.922], [4.608, 2.267, 19.752], [1.074, 0.568, 22.347], [8.911, 2.319, 23.448], [10.206, 4.074, 23.816], [10.16, 2.325, 21.862], [8.477, 9.342, 17.918], [7.766, 7.568, 23.872], [1.075, 7.568, 22.344], [8.91, 9.318, 23.446], [2.515, 7.567, 23.87], [10.159, 9.327, 21.86], [10.158, 5.827, 21.861], [4.64, 9.287, 19.792], [3.354, 9.307, 18.132], [2.14, 3.9, 16.366], [2.048, 7.529, 18.474], [2.187, 5.817, 22.058], [8.352, 9.42, 15.598], [6.324, 7.568, 22.346], [3.116, 2.372, 18.391], [6.324, 0.568, 22.346], [5.958, 5.961, 18.2], [7.438, 5.817, 22.06], [10.206, 7.573, 23.817], [3.517, 4.105, 20.046], [3.66, 2.317, 23.448], [4.91, 2.324, 21.864], [4.955, 4.072, 23.819], [4.956, 0.57, 23.818], [4.908, 5.827, 21.862], [6.673, 2.31, 15.317], [2.552, 0.657, 16.617], [7.011, 7.895, 16.004], [3.763, 5.624, 10.683], [5.187, 7.49, 15.067], [5.91, 4.054, 13.035], [4.305, 5.249, 12.688], [3.504, 7.564, 19.966], [4.568, 0.029, 16.784], [3.215, 5.798, 18.178], [2.8, 2.311, 15.167], [1.882, 7.41, 16.284], [4.156, 0.592, 10.234], [5.013, 7.243, 12.94], [4.781, 1.571, 15.29], [1.947, 0.67, 18.626], [0.839, 9.399, 18.22], [7.327, 0.603, 16.215], [1.704, 9.455, 15.624], [1.561, 0.732, 14.283], [2.038, 5.632, 15.422], [0.798, 2.515, 12.587]]}, "structure_after_r2SCAN": {"cell_angstrom": [10.5, 10.5, 29.0], "elements": "O Si O Si O O O Si Si Si Si O O O O O O O Si O O O O O O O O Si Si O O O Si Si Si Si O O O O O Si O Si Si O O Si O O O Si Si Si O O Si O O O O O O O O O O Si Si O O Si O O O Hf Hf O O O O Hf Hf O O Hf O O O Hf Hf O Hf O O O O O O Hf Hf Hf O Hf Hf O O O O O O O O O Hf Hf Hf O O O O Hf Hf O O O Hf O O Hf O Hf Hf O Hf O O O O Hf O O O O Sn O O O In O In O Sn O In O O O O Sn O O In O Sn O", "tags": "0001110010001000011100110010001011000011000011100001111111001111101111101221112211222212211111211122221112111111111222212222221111212121221222221111111111111111111111", "positions_angstrom": [[5.39, 8.342, 5.759], [2.246, 3.444, 5.843], [2.34, 6.485, 7.827], [0.537, 9.075, 10.948], [8.95, 5.286, 10.535], [7.232, 8.135, 12.013], [1.194, 2.421, 5.125], [0.856, 8.887, 6.341], [7.649, 4.502, 10.015], [4.861, 2.137, 6.458], [2.404, 6.354, 6.198], [0.125, 1.775, 7.45], [10.096, 9.213, 9.665], [1.341, 10.381, 5.904], [5.27, 7.155, 8.075], [6.27, 3.005, 6.469], [5.158, 4.375, 8.318], [4.262, 3.158, 10.304], [4.536, 0.617, 11.762], [5.851, 9.414, 17.83], [3.773, 2.955, 5.55], [7.704, 4.504, 8.353], [8.113, 9.942, 13.546], [2.768, 3.86, 13.264], [3.962, 6.274, 5.829], [1.108, 8.76, 7.939], [1.811, 8.203, 10.343], [6.443, 4.4, 7.322], [5.823, 9.786, 6.373], [7.312, 9.922, 5.784], [8.129, 10.21, 10.789], [1.628, 7.661, 5.603], [4.778, 4.663, 9.868], [6.783, 2.768, 12.269], [0.986, 2.712, 8.43], [5.941, 8.342, 8.93], [6.418, 5.698, 6.33], [5.719, 9.681, 8.001], [1.102, 10.472, 11.543], [3.21, 1.27, 12.457], [4.353, 1.982, 8.009], [0.433, 1.247, 5.947], [5.031, 0.62, 5.899], [8.786, 10.09, 6.337], [1.578, 1.118, 12.554], [5.206, 8.266, 10.337], [0.643, 5.048, 13.944], [1.553, 7.498, 8.841], [9.752, 8.802, 6.074], [9.444, 0.815, 5.485], [1.853, 4.984, 5.508], [1.223, 4.101, 12.732], [-0.002, 5.168, 10.085], [5.627, 8.309, 11.892], [7.772, 2.33, 13.498], [5.835, 1.504, 11.964], [8.396, 9.261, 12.133], [7.578, 3.11, 10.877], [0.121, 3.906, 9.078], [8.699, 10.322, 7.952], [7.565, 8.267, 9.097], [6.242, 5.196, 10.438], [8.436, 5.979, 17.792], [0.332, 6.504, 9.277], [2.003, 1.943, 9.464], [2.088, 3.343, 7.442], [0.953, 4.933, 11.372], [8.57, 9.537, 9.35], [3.657, 1.913, 9.442], [0.518, 2.329, 18.024], [4.928, 9.685, 12.4], [5.295, 6.881, 6.473], [6.72, 3.896, 16.189], [7.685, 0.604, 23.589], [7.357, 9.354, 21.776], [4.552, 5.844, 19.427], [7.245, 0.586, 18.243], [0.722, 7.635, 19.867], [10.126, 0.609, 23.538], [4.828, 9.36, 21.579], [4.018, 9.186, 15.172], [1.962, 4.118, 18.34], [0.994, 4.104, 22.064], [2.434, 4.103, 23.591], [4.875, 7.609, 23.538], [8.83, 5.854, 23.164], [8.683, 7.687, 19.594], [7.685, 4.104, 23.593], [2.107, 2.354, 21.776], [9.676, 2.42, 19.491], [7.214, 7.611, 18.114], [8.08, 2.409, 18.08], [7.257, 4.343, 18.058], [6.004, 0.589, 19.947], [2.435, 0.603, 23.59], [10.161, 9.156, 15.308], [8.69, 4.239, 19.622], [0.671, 0.602, 19.982], [7.357, 2.356, 21.777], [3.579, 5.854, 23.165], [3.58, 9.353, 23.164], [6.244, 4.106, 22.066], [3.425, 0.52, 19.73], [9.819, 5.919, 19.414], [9.858, 9.37, 19.429], [2.107, 9.354, 21.776], [0.686, 5.852, 17.935], [6.013, 7.687, 19.859], [3.856, 5.846, 14.708], [0.681, 4.126, 19.936], [9.92, 8.595, 12.067], [5.954, 3.986, 19.658], [5.396, 1.519, 17.697], [8.71, 0.547, 19.67], [4.545, 2.301, 19.482], [0.994, 0.604, 22.065], [8.831, 2.355, 23.166], [10.126, 4.11, 23.535], [10.08, 2.361, 21.58], [8.442, 9.387, 17.692], [7.685, 7.604, 23.59], [0.995, 7.604, 22.062], [8.83, 9.354, 23.165], [2.434, 7.603, 23.588], [10.079, 9.363, 21.579], [10.078, 5.863, 21.579], [4.574, 9.302, 19.521], [3.336, 9.247, 17.846], [2.084, 3.885, 16.169], [2.011, 7.578, 18.228], [2.107, 5.853, 21.776], [8.308, 9.433, 15.453], [6.244, 7.604, 22.064], [3.042, 2.412, 18.15], [6.244, 0.604, 22.064], [5.895, 6.009, 17.914], [7.357, 5.853, 21.778], [10.126, 7.609, 23.535], [3.448, 4.156, 19.782], [3.58, 2.353, 23.166], [4.829, 2.36, 21.582], [4.875, 4.108, 23.537], [4.876, 0.606, 23.536], [4.828, 5.863, 21.581], [6.636, 2.332, 15.1], [2.541, 0.672, 16.397], [6.986, 7.891, 15.848], [3.765, 5.613, 10.659], [5.127, 7.446, 15.015], [5.874, 3.898, 13.008], [4.333, 5.192, 12.651], [3.434, 7.578, 19.732], [4.534, 0.035, 16.535], [3.164, 5.842, 17.888], [2.787, 2.325, 14.963], [1.845, 7.468, 16.054], [4.126, 0.55, 10.192], [5.076, 7.17, 12.892], [4.76, 1.575, 15.059], [1.868, 0.737, 18.365], [0.806, 9.461, 17.95], [7.294, 0.643, 16.019], [1.634, 9.492, 15.418], [1.448, 0.766, 14.131], [1.972, 5.652, 15.322], [0.78, 2.546, 12.407]]}, "run_times": ["melt and quench of 2 cells with the learned potential PET-MAD, 64 runs (166 atoms): 2,500 to 6,075 s each on 4 vCPUs (AMD EPYC, Intel Xeon).", "r²SCAN relaxation, 127 runs (166 atoms): 131 to 1,155 s each on 16 vCPUs (AMD EPYC, Intel Xeon).", "HSE06 single point, 4 runs (166 atoms): 437 to 1,219 s each on 16 vCPUs (AMD EPYC, Intel Xeon)."]}